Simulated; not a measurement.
{"property": "core-level binding energies and their shifts (XPS)", "surface": "hydroxylated monoclinic HfO₂(-111), with 2.3 terminal OH and 2.3 bridging OH per nm²", "species": "BF3 (boron trifluoride), adsorbed whole. Its B is bonded to 1 O of the surface; 2 of its F are each bonded to 1 Hf of the surface.", "structure_from": "r²SCAN+rVV10 in our DFT code relaxed it, after a search with a learned potential. It's the lowest structure found in which the adsorbate stays whole, and its reactions, which may lead lower, weren't searched for. In that functional it lies at -2.09 eV from the clean slab and the free adsorbate.", "series": ["Core levels after adsorption of compounds of B on hydroxylated monoclinic HfO₂(-111), with 2.3 terminal OH and 2.3 bridging OH per nm², changing the ligands", "Core levels after adsorption of the compounds MF3 on hydroxylated monoclinic HfO₂(-111), with 2.3 terminal OH and 2.3 bridging OH per nm², changing the central atom M", "Core levels after adsorption of BF3 on hydroxylated crystalline oxides, changing the oxide", "Core levels after adsorption of BF3 on hydroxylated HfO₂, changing its form and face", "Core levels after adsorption of BF3 on the metals, nitrides and oxides that meet in selective deposition, changing the surface", "Core levels after adsorption of BF3 on monoclinic HfO₂(-111), changing how the surface is ended"], "slab": "The slab was cut from the bulk crystal, with 3 trilayers, of which the lowest is held. Water was split on it, at places that were sought with the learned potential PET-MAD and ranked in r²SCAN+rVV10. Its back has the same ending, which is held too. Here its cell has 12 H, 78 O, 36 Hf, B and 3 F in all, on 1.31 nm², which makes 0.76 of the added species per nm². A terminal OH can lean over to bridge two Hf at almost no change of energy, so an adsorbate can move it. On the like face of ZrO₂ every OH is bridging.", "definition": "A binding energy is the energy that takes one electron out of that atom's core shell, with the other electrons relaxed and the nuclei held, as in the main line of an X-ray photoelectron spectrum (XPS). It counts from the clean face's vacuum level, with the substrate's own lines held where they are on the clean face, as spectra are aligned in practice. A measured spectrum counts from the sample's Fermi level, and so lies several eV lower, so it's the distances between the lines here, the substrate's included, that compare with one. A shift is this line less the other, so that a positive one is a higher binding energy. Its initial-state part is the change in the depth of the shell's Kohn–Sham level without a hole, and its final-state part is the rest, which is negative where the hole is better screened. Satellites, multiplets and vibrations are left out.", "method": "Plane-wave PAW DFT in VASP 6.6.1, in r²SCAN, HSE06 and PBEsol, all on that one structure, with a cutoff of 450 eV, real-space projectors, Gaussian smearing of 0.05 eV, the Γ point, and the Coulomb kernel cut off across the vacuum. The PAW files are H, O, Hf_sv_GW, B and F. Each energy is the difference of two self-consistent total energies, with and without the hole (ΔSCF). The hole is spherical and has no spin, and the rest of the core is frozen. The runs have no spin. The electron leaves the slab. Our own classical correction turns the thin slab, with a hole in every cell, into a thick solid with one hole. It treats the hole as a charge in a layered dielectric (after Komsa and Pasquarello, Phys. Rev. Lett. 110, 095505, 2013), whose permittivity is the slab's own answer to a field in r²SCAN. With a hole the bands' fillings are held, with few or no empty bands, so VASP's warnings of too few bands and of their order are expected. The energy is minimised until a step gains under 3 meV, or for at most 16 steps (twice, if those still gain over 30), in PBEsol from the ground state's orbitals, and then in each other functional from the last one's. That aims at the state which grows out of the ground state, though where the hole pulls an empty level down, electrons can drift into it. Charges are Bader's, from critic2, and count the hole's own. They're only a rough guide to a shift, since a hole makes its atom's basin swell, and the border between two atoms of one element moves easily. So a species' gain of Bader electrons overstates what the hole draws from the slab, most of all where its atom is bonded to the surface. A bond here is a distance within about 0.4 Å of the sum of two covalent radii.", "scale": "The calculation gives only differences, so each functional is made to match one measured line of each element, which no shift depends on: B 1s at 199.98 eV in BCl3 gas (as given by Beach, 1985); F 1s at 694.31 eV in HF gas (as given by Beach, 1985); Hf 4f7/2 at 14.2 eV from the Fermi level in hafnium (as given by the X-Ray Data Booklet), with HSE06 made to match r²SCAN on HfCl4 gas instead; O 1s at 539.9 eV in H2O gas (as given by Ozaki et al., 2016). ", "known_errors": "Our lab check was on OH, water and small molecules on oxides, half of them on TiO₂. r²SCAN missed 14 measured shifts between two lines of one element in one sample by 0.30 eV on average, or 11% of their mean size (HSE06 by 0.31 eV and PBEsol by 0.29 eV), and by 1.1 at most, and had the right sign in 14 of the 14 of 0.2 eV or more. It missed 4 distances between lines of unlike elements by 0.34 eV on average, or 0.16% (HSE06 by 0.26 eV and PBEsol by 0.53 eV), and by 0.5 at most. That met our own marks. It had no case like this one, with such a species on this sort of substrate, so these values' errors may be larger. A transition metal's own line in a compound is less sure: r²SCAN missed 6 measured shifts of Ti, Cr, Fe and Co between gases by 0.45 eV on average, or 18% (HSE06 by 0.30 eV). The scale of Hf is set in a metallic crystal, and carries over to other materials less well. On such scales r²SCAN's binding energies of gases were off from measurements by -0.1 to +0.1 eV for Sn, -1.2 to -0.3 eV for Ti, -1.1 to -0.3 eV for Cr, +0.3 to +0.4 eV for Fe and +0.2 to +0.9 eV for Co (at most 0.3%), and no other element was tested. A distance between such a line and another element's has that error too, and shifts between like compounds should be surer. On the molecules by which we chose the PAW files, r²SCAN's shifts differed on average from those of all-electron PySCF, whose whole core relaxes, by 0.10 eV for B (3%; 5 molecules; 0.12 eV in the final-state part alone), 0.03 eV for F (3%; 8 molecules; 0.01 eV in the final-state part alone), 0.04 eV for Hf (2%; 3 molecules; 0.25 eV in the final-state part alone) and 0.03 eV for O (2%; 8 molecules; 0.05 eV in the final-state part alone). In tests on a few insulators and semiconductors, a line moved by 0.03 eV on average and 0.16 at most with the holes twice as far apart, at the same coverage (21 holes, in PBEsol); by 0.03 eV on average and 0.10 at most with a thicker slab (9 holes, in PBEsol); by 0.01 eV on average and 0.08 at most with a finer k-mesh (15 holes, in PBEsol); by 0.03 eV on average and 0.13 at most with a cutoff of 600 eV and exact projectors (9 holes, in r²SCAN). Between our thin slabs of one compound, the distance of the substrate's own lines from each other varies by up to about 0.4 eV (0.7 in SrTiO₃). No shift of a surface species from a free molecule was checked against measurements, and such a one also has the error of the face's vacuum level. The lines are for this coverage, and include the field of the species in the other cells. In three PBEsol tests outside metals, a quarter of the coverage moved a line by 0.14 to 0.37 eV, or 14 to 27% of the species' change to the vacuum level. A line also depends on its structure: bonds 0.02 Å shorter moved one molecule's Hf 4f by 0.22 eV.", "substrate": {"about": "Its own lines are of a hole on one atom near the clean slab's middle, which is only 5 Å under its outermost atoms, moved by their initial-state shifts to the mean of that element's atoms there.", "binding_energy_eV": {"Hf 4f7/2": {"r²SCAN": 21.33, "HSE06": 21.31, "PBEsol": 20.97}, "O 1s": {"r²SCAN": 535.2, "HSE06": 535.2, "PBEsol": 535.35}}, "standard_deviation_of_those_atoms'_levels_in_r²SCAN_eV": {"Hf": 0.05, "O": 0.21}, "electronic_permittivity_in_the_slab's_middle_in_r²SCAN": 4.5, "change_of_the_vacuum_level_from_the_clean_face's_in_r²SCAN_eV": 0.45}, "lines": [{"line": "B 1s", "atom": "B1", "which_is": "B in BF3, bonded to 3 F, and to O of the surface", "atoms_like_it_with_itself": 1, "bond_lengths_ang": {"F": [1.34, 1.45, 1.46], "surface O": [1.45]}, "height_over_the_clean_face's_outermost_heavy_atom_ang": 0.4, "binding_energy_eV": {"r²SCAN": 199.53, "HSE06": 199.44, "PBEsol": 199.4}, "shifts": [{"from": "free BF3's B bonded to 3 F", "eV": {"r²SCAN": -3.38, "HSE06": -3.42, "PBEsol": -3.35}, "initial-state_part_in_r²SCAN_eV": -0.8, "final-state_part_in_r²SCAN_eV": -2.58}], "in_r²SCAN": {"bader_charge_without_and_with_the_hole_e": [2.45, 2.3], "species'_gain_of_bader_electrons_with_the_hole": 0.47, "correction_for_the_hole's_images_already_included_eV": 2.53}}, {"line": "F 1s", "atom": "F2", "which_is": "F in BF3, bonded to B, and to Hf of the surface", "atoms_like_it_with_itself": 2, "bond_lengths_ang": {"B": [1.45], "surface Hf": [2.3]}, "height_over_the_clean_face's_outermost_heavy_atom_ang": 0.4, "binding_energy_eV": {"r²SCAN": 691.61, "HSE06": 691.57, "PBEsol": 691.55}, "shifts": [{"from": "free BF3's F bonded to B", "eV": {"r²SCAN": -3.2, "HSE06": -3.25, "PBEsol": -3.23}, "initial-state_part_in_r²SCAN_eV": -0.89, "final-state_part_in_r²SCAN_eV": -2.31}], "in_r²SCAN": {"bader_charge_without_and_with_the_hole_e": [-0.82, -0.03], "species'_gain_of_bader_electrons_with_the_hole": 0.16, "range_of_the_like_atoms'_initial-state_shifts_from_this_one_eV": [0.0, 0.11], "correction_for_the_hole's_images_already_included_eV": 2.51}}, {"line": "F 1s", "atom": "F3", "which_is": "F in BF3, bonded to B", "atoms_like_it_with_itself": 1, "bond_lengths_ang": {"B": [1.34]}, "height_over_the_clean_face's_outermost_heavy_atom_ang": 1.3, "binding_energy_eV": {"r²SCAN": 691.45, "HSE06": 691.41, "PBEsol": 691.42}, "shifts": [{"from": "free BF3's F bonded to B", "eV": {"r²SCAN": -3.35, "HSE06": -3.4, "PBEsol": -3.36}, "initial-state_part_in_r²SCAN_eV": -1.73, "final-state_part_in_r²SCAN_eV": -1.62}], "in_r²SCAN": {"bader_charge_without_and_with_the_hole_e": [-0.84, 0.0], "species'_gain_of_bader_electrons_with_the_hole": 0.14, "correction_for_the_hole's_images_already_included_eV": 2.69}}, {"line": "Hf 4f7/2", "atom": "Hf4", "which_is": "surface Hf bonded to 6 O, and to F of the species", "atoms_like_it_with_itself": 2, "bond_lengths_ang": {"O": [2.0, 2.05, 2.12, 2.12, 2.15, 2.45], "species F": [2.28]}, "height_over_the_clean_face's_outermost_heavy_atom_ang": -1.6, "binding_energy_eV": {"r²SCAN": 21.74, "HSE06": 21.77, "PBEsol": 21.36}, "shifts": [{"from": "the substrate's own line", "eV": {"r²SCAN": 0.41, "HSE06": 0.46, "PBEsol": 0.38}, "initial-state_part_in_r²SCAN_eV": 0.23, "final-state_part_in_r²SCAN_eV": 0.18}], "in_r²SCAN": {"bader_charge_without_and_with_the_hole_e": [2.68, 2.83], "correction_for_the_hole's_images_already_included_eV": 2.25}}, {"line": "O 1s", "atom": "O5", "which_is": "surface O bonded to 3 Hf, and to B of the species", "atoms_like_it_with_itself": 1, "bond_lengths_ang": {"Hf": [2.11, 2.28, 2.45], "species B": [1.45]}, "height_over_the_clean_face's_outermost_heavy_atom_ang": -1.0, "binding_energy_eV": {"r²SCAN": 536.69, "HSE06": 536.72, "PBEsol": 536.75}, "shifts": [{"from": "the substrate's own line", "eV": {"r²SCAN": 1.48, "HSE06": 1.52, "PBEsol": 1.4}, "initial-state_part_in_r²SCAN_eV": 0.7, "final-state_part_in_r²SCAN_eV": 0.78}], "in_r²SCAN": {"bader_charge_without_and_with_the_hole_e": [-1.48, -0.88], "correction_for_the_hole's_images_already_included_eV": 2.34}}], "agreement_of_the_functionals": {"shifts_whose_sign_they_agree_on": 5, "shifts_whose_sign_they_disagree_on": 0, "their_mean_span": "0.07 eV, or 3% of the shifts' mean size"}, "clean_face's_top_atoms'_binding_energies_in_r²SCAN_eV": ["O bonded to H and Hf, 0.0 Å deep: 535.96", "Hf bonded to 7 O, 1.9 Å deep: 21.28", "Hf bonded to 7 O, 2.2 Å deep: 21.59", "O bonded to H and 2 Hf, 0.6 Å deep: 536.22", "O bonded to 3 Hf, 1.3 Å deep: 534.75", "O bonded to 3 Hf, 1.2 Å deep: 535.15", "Hf bonded to 6 O, 1.9 Å deep: 21.52", "O bonded to 4 Hf, 2.8 Å deep: 535.51", "O bonded to 3 Hf, 2.0 Å deep: 534.75", "O bonded to 3 Hf, 1.7 Å deep: 535.11", "O bonded to 3 Hf, 3.2 Å deep: 535.19"], "structure": {"about": "In Å, with z along the outward normal. The atoms with lines are numbered, and the rest of the species and the slab's nearest atoms follow.", "cell_ang": [[11.87, 0.0, 0.0], [-4.945, 11.033, 0.0], [0.0, 0.0, 23.0]], "atoms": ["B1 0.00 0.00 0.00", "F2 1.00 1.05 0.02", "F3 -0.93 0.20 0.95", "Hf4 0.84 -2.03 -1.97", "O5 -0.44 -0.03 -1.38", "F 0.66 -1.28 0.17", "O 1.79 -2.93 -3.49", "O 1.97 -0.35 -2.31", "Hf -2.15 -0.05 -2.62", "O -0.14 -3.89 -1.69", "O 2.58 -2.78 -1.02", "O -0.97 -1.85 -3.12", "Hf 0.98 1.54 -2.23", "O -1.10 1.90 -3.00", "H 3.04 -2.04 -0.56", "H -2.64 1.69 -0.58", "O -3.17 0.96 -1.01", "H -1.08 3.15 0.22", "O 2.97 2.04 -2.12", "O 0.53 3.54 -1.71", "O 3.78 -0.44 -0.38", "Hf 3.56 -3.77 -2.60", "O -3.32 -1.65 -2.11", "Hf -2.21 -3.49 -2.29", "O -1.83 3.21 -0.38", "O 1.02 1.28 -4.23", "O 0.69 -1.33 -5.46"]}, "run_times": ["the ground state of a slab in VASP, in PBEsol and then r²SCAN and then HSE06, with its answer to a field (130 atoms): 2,566 s on 16 vCPUs (AMD EPYC).", "a core hole of a slab in VASP, in PBEsol and then r²SCAN and then HSE06, 5 runs (130 atoms): 1,909 to 2,477 s each on 16 vCPUs (AMD EPYC)."]}